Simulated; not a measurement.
{"formula": "Yb2YSbO6", "space_group": "P2_1/c", "property": "orbital make-up of the electronic states", "method": {"name": "r²SCAN, with Löwdin's projections of the states", "program": "our DFT code", "known_error": "In our tests on 61 crystals, our DFT code and VASP agreed within 0.05 eV on a centre and 1 point on a share nine times in ten, but another choice of orbitals often changes a share by 10 to 60% of itself, and typically moves a centre by 0.1 eV, or by 0.3 for an early metal's d and 0.7 for a metal's p."}, "notes": ["Our DFT code projects the states on free atoms' orbitals, made orthogonal by Löwdin's method, and our own script averages over energy, so counts and shares are approximate.", "A shell's centre is the mean energy of the middle 80% of its filled states, over all its element's atoms, and its marks are the means around their 10% and 90% points. Its count includes its share of the bonds, so a formally empty shell has one too.", "What a shell has below the lowest energy that is counted, as in the 2s bands of N, O and F, is left out, so its count can be short.", "Energies are from the Fermi level, and states are counted down to −12 eV, or −17 for Sb 5s. A shell may have gaps between its marks, so its centre is a mean and needn't be a level. Weight in a distant band can pull a mark far out, and the centre too.", "Densities of states are of both spins, and are converged to about 5%, except beside narrow peaks and in dips. Those at the Fermi level are averaged over about 0.1 eV, so beside a steep edge they take in its tail.", "Most metals' empty p shells aren't projected on, so their neighbours' counts and shares take in part of that weight.", "The d shells of Yb and Y are wide enough to take in part of the neighbours' states, so their weight in the filled states and at the Fermi level can be too high.", "These states are calculated without spin–orbit coupling, which would split Sb 5p and Yb 4f.", "The remaining notes are on the crystal's structure and ground state.", "r²SCAN binds trivalent Yb too weakly, by about 0.6 eV for each Yb atom beyond its usual error, and divalent YbCl₂ by 0.4, in our tests against measurement."], "caution": "Some of these results are doubtful; see the notes after them.", "values": {"filled_shells": {"Yb 5d": {"electrons_per_atom": 0.9, "centre_eV": -6.44, "lower_mark_eV": -8.7, "upper_mark_eV": -4.5}, "Yb 4f": {"electrons_per_atom": 13.8, "centre_eV": -0.19, "lower_mark_eV": -0.3, "upper_mark_eV": -0.1}, "Y 4d": {"electrons_per_atom": 1.3, "centre_eV": -6.57, "lower_mark_eV": -8.7, "upper_mark_eV": -3.0}, "Sb 5s": {"electrons_per_atom": 0.8, "centre_eV": -11.02, "lower_mark_eV": -11.7, "upper_mark_eV": -2.9}, "Sb 5p": {"electrons_per_atom": 1.1, "centre_eV": -8.37, "lower_mark_eV": -8.7, "upper_mark_eV": -7.7}, "O 2p": {"electrons_per_atom": 5.0, "centre_eV": -6.13, "lower_mark_eV": -8.5, "upper_mark_eV": -5.0}}, "states_at_the_fermi_level_per_eV_per_atom": 0.23, "mean_states_per_eV_per_atom_in_ranges_from_the_fermi_level": {"−1.5 to 0 eV": 1.87, "−0.3 to 0 eV": 8.81, "0 to 0.3 eV": 0.11, "0 to 1.5 eV": 0.13}, "shares_at_the_fermi_level_percent": {"Yb 4f": 97, "O 2p": 1}, "states_at_the_fermi_level_per_eV_per_atom_of_its_element": {"Yb 5d": 0.004, "Yb 4f": 1.13, "Y 4d": 0.008, "Sb 5s": 0.01, "Sb 5p": 0.001, "O 2p": 0.004}}, "structure": {"cell": {"a": 5.61, "b": 5.835, "c": 9.855, "beta": 124.66}, "sites": [["Yb", "4e", 0.2668, 0.0549, 0.7492], ["Y", "2a", 0, 0, 0], ["Sb", "2d", 0.5, 0, 0.5], ["O", "4e", 0.1451, 0.0514, 0.2662], ["O", "4e", 0.2706, 0.6853, 0.06], ["O", "4e", 0.3894, 0.213, 0.0683]], "relaxed_in": "r²SCAN", "starting_structure": "a guess, made by putting other elements into another crystal's structure, and relaxing or resizing it with learned potentials"}, "ground_state": {"method": "r²SCAN", "program": "our DFT code", "energy_above_hull_meV_per_atom": 202, "magnetic_order": "none"}, "notes_on_the_results": {"notes": ["Averaged over about 0.1 eV, the curve that gives the ranges' means has 1.439 at its own Fermi level, so the figures at the Fermi level depend much on how the states are smeared and sampled.", "Within 1.5 eV of the Fermi level the density of states, per eV and atom and averaged over about 0.1 eV, is highest (11.62) at −0.20 eV. It stays above half of that from −0.33 to −0.08 eV. Unaveraged, it is under 0.002, as in a gap or a very light band, from about −4.62 to −0.53 eV.", "The remaining notes are on the crystal's structure and ground state.", "r²SCAN puts ytterbium's filled 4f states too high, which often closes a gap. In that functional the crystal's electrons nearly fill whole bands, so the real one may well be a semiconductor.", "Spin–orbit coupling takes the ground state's density of states at the Fermi level from 0.23 to 0.80 per eV per atom. So large a change may come from a sharp peak, and is then unreliable."]}, "run_times": {"this_property": ["Our DFT code, r²SCAN single point with density of states (20 atoms, 210 k-points, 1,056-point k-mesh for the density of states): 1.8 min on 16 vCPUs (Intel Xeon)."]}}